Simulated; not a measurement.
{"formula": "Mg2Au2Zn", "space_group": "P4/mbm", "property": "Mössbauer parameters", "of": {"nucleus": "197Au"}, "method": {"name": "r²SCAN", "program": "dft", "known_error": "Those of linear gold(I) were 11 to 38% too small, and those of square-planar gold(III) up to 1.9 mm/s off, most of all where the measured one is near zero."}, "notes": ["Spin–orbit coupling is left out, which can move the gradients at and beside Au. In our tests it moved some heavy elements' by next to nothing, and Bi's in Bi₂Se₃ by over half.", "The line was fitted to shifts from −1.47 to +2.45 mm/s, so one outside that range may be further off."], "values": {"sites": {"Au": {"isomer_shift_mm_per_s": null, "quadrupole_splitting_mm_per_s": 0.7, "Vzz_1e21_V_per_m2": 6.53, "asymmetry": 0.32, "Vzz_axis": "along c"}}}, "structure": {"cell": {"a": 7.045, "c": 3.69}, "sites": [["Mg", "4g", 0.1561, 0.6561, 0], ["Au", "4h", 0.3534, 0.8534, 0.5], ["Zn", "2b", 0, 0, 0.5]], "relaxed_in": "r²SCAN", "starting_structure": "a calculated one from the Alexandria database"}, "ground_state": {"method": "r²SCAN", "program": "dft", "energy_above_hull_meV_per_atom": 63, "magnetic_order": "none"}, "notes_on_the_results": {"notes": ["The parameters are for atoms at rest. Velocities are for the γ ray of 77.3 keV. The splitting has the sign of eQVzz, for the ground level's tabulated quadrupole moment Q of +547 mb (Stone, IAEA, INDC(NDS)-0833, 2021).", "At Au the isomer shift comes out as +5.21 mm/s.", "By Löwdin's projections in the DFT code, Au's d orbitals hold 9.83 electrons, and dxy + dx²−y² − (dxz + dyz)/2 − dz² is −0.01, with z along the axis of Vzz. These counts move charge from anions to cations, so they compare only between sites with like neighbours, and to about 0.03 electron. A positive imbalance makes Vzz more positive, but uneven p orbitals, which aren't counted, often outweigh it.", "The isomer shift is against a source in Pt, from the density at the nucleus by a straight line that is fitted to the measured shifts of 12 sites. It misses those by nearly a fifth of their range, so the shift isn't given as a value."]}, "run_times": {"this_property": ["r²SCAN single point with electric field gradients (10 atoms, 2,156 k-points): 51 s on 4 vCPUs (Intel Xeon).", "r²SCAN single point with electric field gradients on a coarser k-mesh as a check (10 atoms, 1,078 k-points): 22 s on 4 vCPUs (Intel Xeon).", "r²SCAN single point (10 atoms, 450 k-points): 35 s on 4 vCPUs (Intel Xeon).", "Together these used 7.2 vCPU-minutes."]}}